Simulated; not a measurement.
{"formula": "LaCuW2O8", "space_group": "P-1", "property": "surface energy and band edges", "of": {"face": "(1 0 -1)", "termination": "O, with O at 1.04 Å beneath it as cut"}, "method": {"name": "r²SCAN on a slab, with HSE06 for the band edges that are marked so", "program": "dft", "known_error": "In our tests on ten faces, ionisation energies were on average 0.4 eV off in HSE06 and 0.8 in r²SCAN, and up to 1.1 and 1.7 too low (MgO), and seven faces' affinities 0.3 and 0.4 eV off on average, and up to 0.9 and 1.2; the surface energy is untested."}, "notes": ["The cut isn't flat, but goes round some atoms.", "The cut breaks 7.5 La–O (2.50 to 2.64 Å) and 3.7 Cu–O (1.86 Å) bonds per nm², for the two new faces together.", "The slab is bare and stoichiometric. A learned potential (PET-OMat) chose its cut and starting positions, from which r²SCAN relaxed it, with its middle held. A reconstruction may have been missed.", "The values leave out spin–orbit coupling.", "The remaining notes are on the crystal's structure and ground state.", "r²SCAN binds monovalent Cu in oxides too weakly against divalent Cu and the metal, by about 0.1 eV for each Cu atom in our test against measurement. So it makes Cu₂O unstable against CuO and Cu, though the real one is stable.", "r²SCAN puts Cu's and Ag's filled d levels too high, so such a compound's gap is typically 0.8 to 1.5 eV too narrow, and can close."], "caution": "Some of these results are doubtful; see the notes after them.", "values": {"surface_energy_J_per_m2": 0.54, "ionisation_energy_eV": 5.51, "electron_affinity_eV": 4.01, "ionisation_energy_hse06_eV": 6.38, "electron_affinity_hse06_eV": 3.68, "gap_at_face_eV": 1.5, "tensile_surface_stress_averaged_over_directions_N_per_m": 0.6, "outer_atoms_move_out_from_slab_middle_A": {"O": 0.08}}, "structure": {"cell": {"a": 7.235, "b": 7.453, "c": 7.653, "alpha": 115.33, "beta": 115.44, "gamma": 90.98}, "sites": [["La", "2i", 0.1797, 0.2823, 0.4537], ["Cu", "2i", 0.2252, 0.6914, -0.0341], ["W", "2i", 0.2703, 0.2999, 0.0312], ["W", "2i", 0.3565, 0.9002, 0.7074], ["O", "2i", 0.052, 0.3092, 0.0883], ["O", "2i", 0.1495, 0.9962, 0.8041], ["O", "2i", 0.1802, 0.6476, 0.5567], ["O", "2i", 0.1987, 0.371, 0.8189], ["O", "2i", 0.2942, 0.9856, 0.5136], ["O", "2i", 0.3883, 0.1683, 0.2531], ["O", "2i", 0.4611, 0.5292, 0.2636], ["O", "2i", 0.4814, 0.8261, 0.0116]], "relaxed_in": "r²SCAN", "starting_structure": "a measured one from the Crystallography Open Database", "slab": {"atoms": 72, "thickness_A": 18.3, "surface_cell": {"a": 7.45, "b": 7.96, "gamma": 115.3}}}, "ground_state": {"method": "r²SCAN", "program": "dft", "energy_above_hull_meV_per_atom": 13, "magnetic_order": "none"}, "notes_on_the_results": {"notes": ["Relaxing moves Cu atoms by up to 1.1 Å, so the values are of a face that has rearranged, and may no longer end as it was cut."]}, "run_times": {"this_property": ["The learned potential PET-OMat, first guess at the structure, which DFT may not use (24 atoms): 10 s on 4 vCPUs (AMD EPYC).", "The learned potential PET-OMat, screening and relaxations of candidate slabs, 3 runs (at most 128 atoms): from 3.4 min (1 face) to 17 min (15 faces) on 16 vCPUs (AMD EPYC), summing to 24 min.", "r²SCAN relaxation in a fixed cell (48 atoms, 9 k-points, cell with vacuum, 7 steps): 4 s on one H100 GPU.", "r²SCAN relaxation in a fixed cell, 4 runs (9 k-points, cell with vacuum): from 34 s (48 atoms, 7 steps) to 67 s (72 atoms, 8 steps) on 16 vCPUs (AMD EPYC), summing to 3.5 min.", "r²SCAN relaxation in a fixed cell (48 atoms, 9 k-points, cell with vacuum, 7 steps): 1.7 min on 4 vCPUs (AMD EPYC).", "r²SCAN single point, 4 runs: from 11 s (24 atoms, 36 k-points) to 35 s (48 atoms, 9 k-points, cell with vacuum) on 4 vCPUs, summing to 87 s.", "r²SCAN single point, 8 runs (cell with vacuum): from 9 s (48 atoms, 4 k-points) to 27 s (72 atoms, 9 k-points) on 16 vCPUs (AMD EPYC), summing to 2.4 min.", "r²SCAN single point with band energies, 3 runs (72 atoms, 9 k-points, bands at 20 k-points, cell with vacuum): 42 to 55 s each on 16 vCPUs (AMD EPYC), summing to 2.5 min.", "r²SCAN single point with band energies, 2 runs (24 atoms, bands at 1 k-point): 14 s (3×3×3 k-mesh) and 17 s (36 k-points) on 4 vCPUs (AMD EPYC).", "HSE06 single point with band energies (24 atoms, 36 k-points, bands at 3 k-points): 49 s on 16 vCPUs (AMD EPYC).", "HSE06 single point, 3 runs (48 atoms, 4 k-points, cell with vacuum): 49 to 63 s each on 16 vCPUs (AMD EPYC), summing to 2.8 min.", "Together these used 9.7 vCPU-hours and 4 s of an H100.", "These runs were for 3 cuts of its faces together."]}}